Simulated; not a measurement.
{"formula": "BaAg3Au", "space_group": "I4mm", "property": "orbital make-up of the electronic states", "method": {"name": "r²SCAN, with Löwdin's projections of the states", "program": "our DFT code", "known_error": "In our tests on 61 crystals, our DFT code and VASP agreed within 0.05 eV on a centre and 1 point on a share nine times in ten, but another choice of orbitals often changes a share by 10 to 60% of itself, and typically moves a centre by 0.1 eV, or by 0.3 for an early metal's d and 0.7 for a metal's p."}, "notes": ["Our DFT code projects the states on free atoms' orbitals, made orthogonal by Löwdin's method, and our own script averages over energy, so counts and shares are approximate.", "A shell's centre is the mean energy of the middle 80% of its filled states, over all its element's atoms, and its marks are the means around their 10% and 90% points. Its count includes its share of the bonds, so a formally empty shell has one too.", "Energies are from the Fermi level, and states are counted down to −12 eV, or −17 for Ba 5p. A shell may have gaps between its marks, so its centre is a mean and needn't be a level. Weight in a distant band can pull a mark far out, and the centre too.", "Densities of states are of both spins, and are converged to about 5%, except beside narrow peaks and in dips. Those at the Fermi level are averaged over about 0.1 eV, so beside a steep edge they take in its tail.", "The empty d shell of Ba is projected on for the shares, and not for the counts.", "The d shell of Ba is wide enough to take in part of the neighbours' states, so its weight at the Fermi level can be too high.", "These states are calculated without spin–orbit coupling, which would split Au 5d and Ba 5p."], "caution": "Some of these results are doubtful; see the notes after them.", "structure": {"cell": {"a": 4.54, "c": 11.905}, "sites": [["Ba", "2a", 0, 0, 0], ["Ag", "2a", 0, 0, 0.3776], ["Ag", "4b", 0, 0.5, 0.2451], ["Au", "2a", 0, 0, 0.6057]], "relaxed_in": "r²SCAN", "starting_structure": "a calculated one from the Alexandria database"}, "values": {"filled_shells": {"Ba 5p": {"electrons_per_atom": 6.0, "centre_eV": -14.02, "lower_mark_eV": -14.1, "upper_mark_eV": -13.9}, "Ag 4d": {"electrons_per_atom": 9.9, "centre_eV": -4.76, "lower_mark_eV": -5.8, "upper_mark_eV": -3.5}, "Au 5d": {"electrons_per_atom": 9.8, "centre_eV": -4.49, "lower_mark_eV": -5.7, "upper_mark_eV": -3.3}}, "states_at_the_fermi_level_per_eV_per_atom": 0.29, "mean_states_per_eV_per_atom_in_ranges_from_the_fermi_level": {"−1.5 to 0 eV": 0.27, "−0.3 to 0 eV": 0.23, "0 to 0.3 eV": 0.4, "0 to 1.5 eV": 0.5}, "shares_at_the_fermi_level_percent": {"Ba 5d": 33, "Ag 4d": 6, "Au 5d": 3, "the rest": 58}, "states_at_the_fermi_level_per_eV_per_atom_of_its_element": {"Ba 5d": 0.48, "Ag 4d": 0.031, "Au 5d": 0.049}}, "ground_state": {"method": "r²SCAN", "program": "our DFT code", "energy_above_hull_meV_per_atom": 56, "magnetic_order": "none"}, "notes_on_the_results": {"notes": ["Within 1.5 eV of the Fermi level the density of states, per eV and atom and averaged over about 0.1 eV, is highest (0.69) at the upper end of that range. Within 1.5 eV of the Fermi level it is lowest (0.20) at −1.45 eV.", "The rest of the states lies in shells that aren't named, such as most elements' outer s, or in no orbital, as between the atoms. At the Fermi level it is so large that the named shells are a poor description. Most metals' empty p shells aren't projected on, so their neighbours' counts and shares take in part of that weight."]}, "run_times": {"this_property": ["Our DFT code, r²SCAN single point with density of states, 2 runs (5 atoms, 9×9×9 k-mesh, 16×16×16 k-mesh for the density of states): 14 to 18 s each on 16 vCPUs (AMD EPYC).", "Of these, the runs added for the analysis of the shells (methods run: r²SCAN) used 4.8 vCPU-minutes.", "Of these, the runs added for the analysis of the Fermi level (methods run: r²SCAN) used 3.7 vCPU-minutes.", "A calculation may also rest on runs that weren't added for it."]}}